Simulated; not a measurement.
{"material": "amorphous MgAl₂O₄", "defect": "interstitial Cu", "method": "These results are calculated by density functional theory, in the hybrid HSE06 unless a key names another functional. The film is modelled by 6 periodic cells, with no surface, which were chosen from 8 for a low energy and a wide gap. First the learned potential PET-MAD-S 1.6 quenched them from the melt at about 60 K/ps, with springs to keep hot anions from pairing. r²SCAN then aged each by keeping whichever of over 100 local disturbances lowered it, and r²SCAN+rVV10 relaxed it to zero stress. Plain r²SCAN then relaxed its atoms once more. Each site is a random hollow of a cell. The film only relaxes about the defect, and isn't melted or annealed with it, so an impurity that was there during growth may be bonded otherwise. The search can move the defect by a bond or more, and to another place at each charge. Our plane-wave PAW DFT code relaxed each charge at fixed volume and spin, first in r²SCAN (500 eV) from distorted starts and from the neighbouring charges' structures, and then in HSE06 (450 eV) from the best of those, at the k-point (¼, ¼, ¼), with Γ too for the band edges. Spin–orbit coupling and zero-point motion are left out. Charged cells have Kumagai and Oba's correction, and vertical levels that of Gake et al., both in our own code, with the film's dielectric constants from perturbation theory in r²SCAN, at Γ in one to three of its cells.", "known_error": "In our tests, mostly on vacancies, H and main-group guests in oxides and nitrides, a site's thermodynamic level in HSE06 moved by 0.05 eV in VASP at the same structures (root mean square), by 0.2 in a cell four times as large, and by 0.2 with 60% more starts, which moved a mean of six sites by 0.1. Most hardly moved, and a few by 1 eV or more. Those starts moved HSE06's vertical levels by 0.4 eV, and formation energies in both HSE06 and r²SCAN by 0.2, apart from two sites in Si₃N₄. Where we compared them, HSE06's gaps of such cells lay from about 1.5 eV under measured ones (SiO₂ and AlN) to about 1 over (Nb₂O₅), so whether a level near an edge is in a real film's gap isn't settled.", "check_against_measurements": "In HSE06, eleven vertical levels in amorphous oxides were 0.9 eV from measured absorption, photoemission and detrapping energies (root mean square), which misses our bar of 0.6, though an absorption also has the attraction that these leave out. The error in a change was 1.2 eV, against 2.1 for predicting none. HSE06's thermodynamic levels in two silicate glasses failed against redox potentials in melts: under 80% of pairs were in order, and changes were worse than predicting none. A melt compensates each charge and these cells don't, and the errors follow the defect's charge, by about 1 eV for each unit.", "definitions": "A level is the Fermi level at which two relaxed charges are equal in energy, whatever barrier lies between them. A vertical level keeps the atoms of its first charge, and has no attraction between electron and hole. Each method's edges are its own highest filled and lowest empty levels of the same cell with nothing added. They can be tail states, and they and the film's own traps can lie on the miscoordinated atoms that a fast quench leaves. U is the level at which a charge gains an electron less that at which it loses one. It is given only at sites where every carrier is on or beside the defect, and the spin on the Cu changes in both steps with no bond between anions made or broken, so its mean needn't be the difference of the mean levels. A carrier counts as spread if under about half of it lies in a sphere of 15 atoms' volume. So small a cell can't hold a shallow, hydrogen-like state. A state with no unpaired electron is spin-restricted. Each method has its own state of each charge, which is the lowest that it found, except that one with a spread carrier has to be 0.7 eV lower to count, and one with a carrier trapped elsewhere 0.5 eV. Charges that weren't tried can be lower, as the film itself can trap further carriers. A bond is any contact within 0.45 Å of the covalent radii's sum that no third atom bridges at over 80°. Formation energies have the Fermi level at the method's own valence edge, and exchange atoms with fcc Cu. They leave out what the glass itself gained, where undoing the defect shows a gain. If the Cu held all the change, its formal valence would be the charge. An atom's spin or share is that in its Voronoi cell.", "charges_tried": ["+3", "+2", "+1", "0", "−1"], "site": "5 of 6", "place_angstrom": [1.94, 6.82, 6.78], "the_host_cells_atoms_by_number_of_bonds_in_r2scan": {"Al": {"4": 20, "5": 8, "6": 2}, "Mg": {"4": 2, "5": 10, "6": 3}, "O": {"2": 1, "3": 31, "4": 27, "5": 1}}, "structure_before_relaxing_made_from_the_r2scan_host": {"lattice_angstrom": [[10.273, 0.013, -0.194], [0.013, 10.474, -0.125], [-0.193, -0.126, 10.671]], "positions_angstrom": {"Al1": [0.0, 4.63, 5.77], "Al2": [-0.74, 8.29, 9.81], "Al3": [2.14, 2.19, 1.51], "Al4": [6.26, 0.18, 3.02], "Al5": [10.37, 5.87, 7.88], "Al6": [6.32, 7.61, 3.11], "Al7": [8.72, 0.2, 7.76], "Al8": [4.37, 4.16, 2.86], "Al9": [6.76, 8.3, 8.39], "Al10": [1.55, 3.83, 8.98], "Al11": [5.76, 2.62, 5.35], "Al12": [2.84, 1.79, 7.32], "Al13": [0.47, 4.34, 3.22], "Al14": [10.03, 9.59, 5.13], "Al15": [5.67, 7.75, 0.19], "Al16": [7.42, 4.69, 3.81], "Al17": [0.39, 2.0, 6.72], "Al18": [4.22, 7.07, 7.0], "Al19": [1.99, 5.23, 0.73], "Al20": [8.89, 7.08, 4.88], "Al21": [1.87, 9.85, 3.3], "Al22": [3.37, 7.09, 2.07], "Al23": [8.21, 9.26, 1.19], "Al24": [4.04, 2.25, 9.88], "Al25": [7.39, 5.6, 9.56], "Al26": [3.21, 9.49, 5.88], "Al27": [6.65, 3.67, 0.79], "Al28": [2.37, 7.4, 9.91], "Al29": [8.36, 1.2, 10.35], "Al30": [5.61, 0.79, 7.33], "Mg31": [6.28, 5.41, 6.61], "Mg32": [3.41, 10.07, 0.82], "Mg33": [1.05, 0.64, 9.88], "Mg34": [7.96, 3.09, 7.39], "Mg35": [3.9, 9.6, 8.66], "Mg36": [5.98, 0.21, 10.63], "Mg37": [9.9, 3.89, 0.16], "Mg38": [1.71, 7.2, 4.77], "Mg39": [6.58, 9.02, 5.76], "Mg40": [1.33, 8.95, 7.93], "Mg41": [2.93, 4.34, 5.94], "Mg42": [3.59, 1.8, 4.21], "Mg43": [4.37, 4.91, 9.1], "Mg44": [9.98, 1.05, 2.37], "Mg45": [0.39, 7.25, 2.09], "O46": [5.7, 1.5, 4.0], "O47": [10.15, 7.26, 3.76], "O48": [1.33, 4.84, 7.26], "O49": [9.46, 6.09, 6.3], "O50": [1.82, 7.02, 0.8], "O51": [4.99, 0.96, 9.04], "O52": [2.54, 5.44, 9.72], "O53": [7.84, 9.97, 10.31], "O54": [6.24, 9.16, 3.88], "O55": [4.87, 9.74, 6.64], "O56": [8.09, 7.31, 9.12], "O57": [8.47, 1.66, 8.68], "O58": [9.7, 8.46, 0.71], "O59": [0.56, 7.33, 8.94], "O60": [0.38, 5.21, 1.72], "O61": [7.21, 9.8, 7.57], "O62": [4.3, 3.75, 4.61], "O63": [-0.16, 4.63, 9.3], "O64": [9.19, 4.47, 3.9], "O65": [2.23, 8.13, 3.03], "O66": [3.18, 5.26, 2.06], "O67": [3.04, 1.4, 0.02], "O68": [9.75, 0.51, 6.35], "O69": [9.53, 3.25, 6.27], "O70": [-0.35, 9.75, 8.82], "O71": [7.2, 2.04, 0.5], "O72": [3.58, 2.65, 2.39], "O73": [1.2, 8.77, 5.97], "O74": [5.58, 8.85, 9.58], "O75": [4.86, 6.79, 2.92], "O76": [3.26, 3.12, 8.54], "O77": [2.59, 0.02, 7.49], "O78": [5.27, 10.39, 1.46], "O79": [1.7, 3.54, 0.2], "O80": [7.38, 6.5, 4.08], "O81": [0.81, 2.7, 2.74], "O82": [6.86, 1.73, 6.55], "O83": [6.26, 4.2, 2.49], "O84": [1.39, 5.01, 4.65], "O85": [1.92, 0.38, 2.01], "O86": [6.06, 7.38, 7.02], "O87": [0.24, 10.21, 3.8], "O88": [3.47, 7.71, 5.59], "O89": [10.11, 1.62, 0.37], "O90": [4.01, 7.94, 0.6], "O91": [4.95, 3.56, 10.54], "O92": [1.08, 2.06, 8.36], "O93": [7.18, 4.68, 8.12], "O94": [6.96, 7.98, 1.43], "O95": [2.16, 9.3, 9.86], "O96": [4.42, 1.91, 6.47], "O97": [6.82, 4.07, 5.32], "O98": [4.34, 5.33, 7.08], "O99": [3.04, -0.04, 4.55], "O100": [5.75, 6.18, 9.93], "O101": [3.27, 7.72, 8.31], "O102": [1.92, 2.39, 5.91], "O103": [8.03, 0.1, 2.45], "O104": [8.56, 8.67, 5.49], "O105": [8.01, 4.65, 0.22], "Cu106": [1.94, 6.82, 6.78]}}, "gap_in_hse06_ev": 5.15, "gap_in_r2scan_ev": 4.05, "levels": [{"charges": "+3/+2", "above_valence_edge_in_hse06_ev": -0.24, "below_conduction_edge_in_hse06_ev": 5.39, "above_valence_edge_in_r2scan_ev": -0.54, "notes_on_hse06": ["Here it lies below the valence edge, so charge +3 is at best metastable."]}, {"charges": "+2/+1", "above_valence_edge_in_hse06_ev": 2.29, "below_conduction_edge_in_hse06_ev": 2.86, "above_valence_edge_in_r2scan_ev": 1.45}, {"charges": "+1/0", "above_valence_edge_in_hse06_ev": 4.96, "below_conduction_edge_in_hse06_ev": 0.19, "above_valence_edge_in_r2scan_ev": 4.06}, {"charges": "0/−1", "above_valence_edge_in_hse06_ev": 4.72, "below_conduction_edge_in_hse06_ev": 0.43, "above_valence_edge_in_r2scan_ev": 3.73}, {"charges": "+1/−1", "above_valence_edge_in_hse06_ev": 4.84, "below_conduction_edge_in_hse06_ev": 0.31, "above_valence_edge_in_r2scan_ev": 3.89}], "vertical_levels": [{"from_charge": "+3", "to_charge": "+2", "above_valence_edge_in_hse06_ev": 1.12, "below_conduction_edge_in_hse06_ev": 4.02}, {"from_charge": "+2", "to_charge": "+3", "above_valence_edge_in_hse06_ev": -1.44, "below_conduction_edge_in_hse06_ev": 6.59, "notes_on_hse06": ["Here it lies within the valence band."]}, {"from_charge": "+2", "to_charge": "+1", "above_valence_edge_in_hse06_ev": 4.26, "below_conduction_edge_in_hse06_ev": 0.88}, {"from_charge": "+1", "to_charge": "+2", "above_valence_edge_in_hse06_ev": 0.03, "below_conduction_edge_in_hse06_ev": 5.12}, {"from_charge": "0", "to_charge": "+1", "above_valence_edge_in_hse06_ev": 3.16, "below_conduction_edge_in_hse06_ev": 1.98}, {"from_charge": "−1", "to_charge": "0", "above_valence_edge_in_hse06_ev": 3.22, "below_conduction_edge_in_hse06_ev": 1.93}], "u_by_charge_in_hse06_ev": {"+2": 2.53, "+1": 2.67, "0": -0.24}, "states_in_hse06": [{"charge": "+3", "unpaired_electrons": 0, "carriers": "on or beside the defect", "formation_energy_in_r2scan_ev": -1.35, "correction_included_in_hse06_ev": 2.27, "bonds_of_the_added_Cu": "O at 1.79, O at 1.84, O at 1.85, O at 1.92, Mg at 2.97 Å", "other_minima": [{"uncorrected_energy_over_this_in_hse06_ev": 0.06, "unpaired_electrons": 2}], "unpaired_electrons_tried_in_either_method": [0, 2], "starts": {"HSE06": 2, "r²SCAN": 20}, "largest_force_ev_per_angstrom": 0.013, "relaxed_positions_of_atoms_that_moved_over_0.15_angstrom": {"Al1": [-0.17, 4.54, 5.71], "Al3": [2.22, 2.34, 1.49], "Al4": [6.52, -0.01, 3.08], "Al6": [6.28, 7.46, 3.1], "Al8": [4.36, 4.63, 2.92], "Al11": [6.05, 2.3, 5.45], "Al12": [3.02, 1.85, 7.19], "Al13": [0.35, 4.54, 3.14], "Al17": [0.4, 1.97, 6.87], "Al21": [1.95, 9.95, 3.38], "Al26": [3.38, 9.61, 5.86], "Al29": [8.38, 1.17, 10.51], "Al30": [5.75, 0.69, 7.45], "Mg31": [6.17, 5.31, 6.55], "Mg34": [8.02, 3.09, 7.61], "Mg38": [1.73, 7.37, 4.76], "Mg41": [2.38, 2.97, 4.23], "Mg42": [4.24, 1.11, 3.13], "O46": [6.0, 1.37, 4.0], "O47": [10.26, 6.89, 3.69], "O54": [6.2, 9.0, 3.89], "O57": [8.49, 1.68, 8.86], "O60": [0.26, 5.26, 1.58], "O62": [3.88, 4.32, 4.67], "O66": [2.93, 5.36, 2.1], "O71": [7.21, 2.02, 0.67], "O72": [3.6, 2.88, 2.6], "O75": [4.83, 6.55, 2.89], "O78": [5.24, 10.51, 1.65], "O81": [0.92, 2.86, 2.84], "O82": [7.09, 1.56, 6.69], "O84": [1.34, 4.76, 4.73], "O85": [2.22, 0.56, 2.16], "O87": [0.32, 10.33, 3.84], "O96": [4.66, 1.9, 6.5], "O97": [6.66, 3.94, 5.25], "O98": [4.2, 5.41, 7.04], "O99": [3.23, 0.06, 4.52], "O103": [8.18, -0.06, 2.5], "O104": [8.61, 8.66, 5.29], "Cu106": [2.8, 4.88, 5.97]}}, {"charge": "+2", "unpaired_electrons": 1, "carriers": "on or beside the defect", "lowest_of_the_charges_tried_at_fermi_levels": "below 2.29 eV", "formation_energy_in_r2scan_ev": -1.89, "correction_included_in_hse06_ev": 1.07, "bonds_of_the_added_Cu": "O at 1.88, O at 1.91, O at 1.96, O at 2.15, Mg at 2.99 Å", "atoms_with_most_spin": [{"atom": "Cu106", "spin": 0.73}], "unpaired_electrons_tried_in_either_method": [1], "starts": {"HSE06": 1, "r²SCAN": 18}, "largest_force_ev_per_angstrom": 0.011, "relaxed_positions_of_atoms_that_moved_over_0.15_angstrom": {"Al4": [6.5, 0.03, 3.09], "Al8": [4.38, 4.57, 2.92], "Al11": [5.96, 2.37, 5.44], "Al12": [2.97, 1.85, 7.19], "Al13": [0.29, 4.45, 3.14], "Al30": [5.72, 0.71, 7.43], "Mg41": [2.39, 3.06, 4.21], "Mg42": [4.18, 1.09, 3.15], "O46": [5.94, 1.41, 3.99], "O47": [10.2, 7.07, 3.72], "O60": [0.27, 5.25, 1.61], "O62": [3.98, 4.24, 4.62], "O66": [3.01, 5.33, 2.03], "O72": [3.55, 2.83, 2.54], "O75": [4.84, 6.57, 2.88], "O78": [5.23, 10.52, 1.65], "O82": [7.03, 1.58, 6.65], "O84": [1.3, 4.82, 4.61], "O85": [2.2, 0.5, 2.16], "O96": [4.61, 1.91, 6.52], "O97": [6.68, 3.97, 5.3], "O99": [3.22, -0.01, 4.52], "O103": [8.16, -0.03, 2.49], "Cu106": [2.92, 4.85, 6.04]}}, {"charge": "+1", "unpaired_electrons": 0, "carriers": "on or beside the defect", "lowest_of_the_charges_tried_at_fermi_levels": "above 2.29 eV and below 4.84 eV", "formation_energy_in_r2scan_ev": -0.44, "correction_included_in_hse06_ev": 0.31, "bonds_of_the_added_Cu": "O at 1.80, O at 1.81 Å", "unpaired_electrons_tried_in_either_method": [0, 2], "starts": {"HSE06": 2, "r²SCAN": 19}, "largest_force_ev_per_angstrom": 0.019, "relaxed_positions_of_atoms_that_moved_over_0.15_angstrom": {"Al1": [0.28, 4.55, 6.0], "Al3": [1.94, 2.12, 1.37], "Al4": [6.46, 0.11, 3.06], "Al8": [4.3, 4.14, 2.7], "Al11": [5.63, 2.54, 5.31], "Al13": [0.09, 4.29, 3.13], "Al16": [7.21, 4.61, 3.73], "Mg33": [1.07, 0.6, 9.73], "Mg37": [9.81, 4.02, 0.11], "Mg41": [2.25, 3.01, 4.19], "Mg42": [4.06, 1.03, 3.1], "Mg44": [9.82, 1.13, 2.5], "O47": [10.19, 7.09, 3.76], "O62": [4.13, 3.63, 4.41], "O64": [8.73, 4.01, 3.28], "O72": [3.38, 2.67, 2.31], "O78": [5.22, 10.53, 1.59], "O83": [6.07, 4.19, 2.39], "O84": [1.14, 4.71, 4.5], "O85": [2.17, 0.37, 2.11], "O89": [10.26, 1.48, 0.44], "O97": [6.6, 4.07, 5.28], "O98": [4.51, 5.48, 7.36], "O102": [1.71, 2.26, 5.87], "Cu106": [3.89, 4.65, 5.88]}}, {"charge": "0", "unpaired_electrons": 1, "carriers": "on or beside the defect", "formation_energy_in_r2scan_ev": 3.62, "bonds_of_the_added_Cu": "O at 1.99, O at 2.00, Mg at 2.76 Å", "atoms_with_most_spin": [{"atom": "Cu106", "spin": 0.33}, {"atom": "Mg38", "spin": 0.2, "from_the_added_atom_angstrom": 2.8, "bonds": "O at 2.01, O at 2.05, O at 2.05, O at 2.11, Cu at 2.76 Å"}], "unpaired_electrons_tried_in_either_method": [1], "starts": {"HSE06": 1, "r²SCAN": 21}, "largest_force_ev_per_angstrom": 0.029, "relaxed_positions_of_atoms_that_moved_over_0.15_angstrom": {"Al1": [0.28, 4.54, 6.03], "Al3": [1.92, 2.11, 1.36], "Al4": [6.47, 0.1, 3.09], "Al6": [6.5, 7.61, 3.06], "Al8": [4.28, 4.11, 2.74], "Al11": [5.57, 2.6, 5.31], "Al12": [2.76, 1.92, 7.27], "Al13": [0.06, 4.21, 3.12], "Al15": [5.64, 7.68, 0.43], "Al16": [7.23, 4.57, 3.7], "Al17": [0.22, 1.94, 6.78], "Al23": [8.37, 9.28, 1.15], "Al26": [3.4, 9.73, 5.88], "Al30": [5.55, 0.96, 7.4], "Mg32": [3.35, 9.98, 0.68], "Mg33": [1.08, 0.59, 9.72], "Mg37": [9.81, 4.03, 0.13], "Mg38": [1.91, 7.25, 4.83], "Mg41": [2.25, 2.95, 4.23], "Mg42": [4.08, 1.05, 3.06], "Mg44": [9.79, 1.16, 2.53], "O47": [10.26, 7.07, 3.78], "O48": [1.31, 4.84, 7.41], "O55": [4.99, 9.88, 6.71], "O61": [7.3, 9.7, 7.64], "O62": [4.16, 3.6, 4.45], "O64": [8.68, 3.87, 3.16], "O72": [3.36, 2.68, 2.3], "O74": [5.61, 8.85, 9.73], "O75": [5.1, 7.04, 2.28], "O78": [5.24, 10.51, 1.6], "O80": [7.45, 6.39, 4.0], "O83": [6.04, 4.2, 2.4], "O84": [1.03, 4.55, 4.5], "O85": [2.18, 0.36, 2.09], "O88": [3.66, 8.0, 5.59], "O89": [10.25, 1.51, 0.43], "O90": [3.9, 8.04, 0.45], "O94": [7.15, 8.07, 1.44], "O97": [6.61, 4.1, 5.26], "O98": [4.49, 5.4, 7.26], "O99": [3.13, 0.09, 4.5], "O102": [1.68, 2.23, 5.9], "Cu106": [3.48, 5.11, 5.55]}}, {"charge": "−1", "unpaired_electrons": 0, "carriers": "on or beside the defect", "lowest_of_the_charges_tried_at_fermi_levels": "above 4.84 eV", "formation_energy_in_r2scan_ev": 7.35, "correction_included_in_hse06_ev": 0.0, "bonds_of_the_added_Cu": "O at 2.06, O at 2.21, Al at 2.44, Mg at 2.88 Å", "unpaired_electrons_tried_in_either_method": [0], "starts": {"HSE06": 1, "r²SCAN": 19}, "largest_force_ev_per_angstrom": 0.022, "relaxed_positions_of_atoms_that_moved_over_0.15_angstrom": {"Al1": [0.25, 4.52, 6.02], "Al3": [1.95, 2.17, 1.39], "Al4": [6.52, 0.0, 3.12], "Al6": [6.47, 7.53, 3.06], "Al8": [4.23, 4.28, 2.93], "Al11": [5.7, 2.47, 5.41], "Al13": [0.05, 4.24, 3.12], "Al15": [5.61, 7.67, 0.43], "Al16": [7.19, 4.54, 3.74], "Al17": [0.27, 1.89, 6.77], "Al22": [3.34, 7.15, 1.93], "Al23": [8.36, 9.25, 1.14], "Al26": [3.54, 9.81, 5.85], "Al30": [5.67, 0.87, 7.51], "Mg36": [6.0, 0.21, 10.78], "Mg37": [9.8, 4.0, 0.11], "Mg38": [1.92, 7.22, 4.78], "Mg41": [2.26, 2.99, 4.25], "Mg42": [4.29, 1.36, 3.24], "O46": [6.07, 1.32, 4.1], "O47": [10.23, 7.02, 3.72], "O51": [5.01, 0.92, 9.19], "O54": [6.27, 9.0, 3.93], "O55": [5.05, 9.84, 6.74], "O61": [7.3, 9.71, 7.68], "O62": [4.27, 3.12, 4.45], "O64": [8.68, 3.95, 3.2], "O66": [3.22, 5.36, 1.89], "O72": [3.34, 2.8, 2.3], "O73": [0.99, 8.53, 6.01], "O74": [5.6, 8.86, 9.76], "O75": [5.1, 7.02, 2.17], "O78": [5.23, 10.57, 1.69], "O80": [7.42, 6.35, 4.03], "O83": [6.01, 4.18, 2.43], "O84": [1.04, 4.59, 4.52], "O88": [3.55, 8.07, 5.64], "O90": [3.88, 8.09, 0.44], "O94": [7.15, 8.04, 1.44], "O96": [4.48, 1.91, 6.67], "O97": [6.66, 4.01, 5.32], "O99": [3.22, 0.11, 4.45], "O102": [1.73, 2.22, 5.91], "O103": [8.19, 0.0, 2.49], "O104": [8.53, 8.57, 5.35], "Cu106": [3.9, 5.17, 5.18]}}]}